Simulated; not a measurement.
{"formula": "Mg2Cr2O7", "space_group": "C2/m", "property": "magnetic ground state among collinear orders", "method": {"name": "r²SCAN+U (U = 1 eV on Cr)", "program": "dft", "known_error": "On oxides and halides with a U in our tests, it told rightly whether a magnet has a net moment or is an antiferromagnet in 158 of 184, missed measured ordered moments by 0.3 μB on average, and gave an order to 10 of 11 that really have none. Its competing phases and elements may have used any of our builds. Put on one zero, their energies agreed within 0.13 meV per atom in nine of ten, but about one magnetic run in fifty ended in another state."}, "notes": ["The moments are spins alone, and a site's is that within a sphere whose radius is about 0.4 of its atom's shortest bond.", "A label such as O1 counts that element's sites, in the structure's order."], "caution": "Some of these results are doubtful; see the notes after them.", "values": {"magnetic_order": "ferromagnetic", "kind_of_order_is_decided_in_this_method": false, "net_moment_μB_per_formula_unit": 2.0, "magnetisation_T": 0.18, "site_moments_μB": {"Cr": 0.9, "O1": -0.22}, "list_of_orders": [{"order": "parallel spins", "energy_meV_per_magnetic_atom": 0}, {"order": "spins opposed in none of the Cr–Cr pairs at 3.03 Å, none at 3.44 Å, none at 4.44 Å and all at 4.50 Å", "energy_meV_per_magnetic_atom": 1.1}, {"order": "spins opposed in none of the Cr–Cr pairs at 3.03 Å, none at 3.44 Å, all at 4.44 Å and none at 4.50 Å", "energy_meV_per_magnetic_atom": 1.8}, {"order": "spins opposed in none of the Cr–Cr pairs at 3.03 Å, none at 3.44 Å, all at 4.44 Å and all at 4.50 Å", "energy_meV_per_magnetic_atom": 2.4}, {"order": "spins opposed in none of the Cr–Cr pairs at 3.03 Å, all at 3.44 Å, none at 4.44 Å and half at 4.50 Å (0.7 μB on Cr)", "energy_meV_per_magnetic_atom": 131}]}, "structure": {"cell": {"a": 6.109, "b": 8.725, "c": 4.924, "beta": 100.74}, "sites": [["Mg", "4g", 0, 0.3161, 0], ["Cr", "4i", 0.2511, 0, 0.3893], ["O", "2c", 0, 0, 0.5], ["O", "4i", 0.4227, 0, 0.7191], ["O", "8j", 0.2258, 0.1638, 0.2032]], "relaxed_in": "r²SCAN+U (U = 1 eV on Cr)", "starting_structure": "a calculated one from the Alexandria database"}, "ground_state": {"method": "r²SCAN+U", "program": "dft", "energy_above_hull_meV_per_atom": 80}, "notes_on_the_results": {"notes": ["By their coarse meshes of k-points, the list's energies can be several meV off.", "The crystal's relaxation moved far from the starting structure.", "The crystal's relaxation began in space group C2/c with 22 atoms in the primitive cell, and ended within 0.03 Å of the higher symmetry of space group C2/m.", "Another structure of this formula, one built by analogy with a form of Mg₂V₂O₇, in space group P-1, lies 33 meV per atom below the crystal.", "The magnetic order is undecided, since the lowest states are too close to rank with confidence. The values are for one of them. The pairs that O bridges at over 140° are Cr–O–Cr at 3.44 Å (180°).", "This is the lowest state found from 25 collinear starts. The list's distances and energies, per Cr, are from rougher runs with fewer k-points, on the structure relaxed from parallel spins. In the rougher runs, an opposed order at +2.4 meV per Cr has a gap in r²SCAN+U that is 0.27 eV wider than parallel spins'. The list leaves out further states, from +6.7 up.", "The electrons with a U may settle in several states, and this is the lowest that a search found in this cell.", "In our tests on oxides of tetravalent or pentavalent Cr, so narrow a gap in r²SCAN with a U was typically a quarter of HSE06's. So it may be several times too narrow, though the only one that we could set against measurement was too wide."]}}